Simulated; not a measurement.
{"formula": "Y2Cu3Sn6", "space_group": "I4mm", "property": "plasma frequency and Fermi velocity", "method": {"name": "r²SCAN", "program": "The DFT code and BoltzTraP2 26.3.1", "known_error": "In our tests on 28 metals, its plasma frequencies missed the measured ones by 13% in the median and were mostly too high, most of all in the magnets Fe and FeSn, at 1.7 and 2.6 times the measured."}, "notes": ["BoltzTraP2 interpolated the bands from 572 irreducible k-points. The sums over the Fermi surface are at 300 K, without spin–orbit coupling. The plasma frequency is Drude's, unscreened. All electrons are taken to have one mean free path λ, which isn't calculated. Correlations that make electrons heavier are left out.", "The remaining notes are on the crystal's structure and ground state.", "r²SCAN puts grey tin, the reference for Sn, about 0.1 eV per atom too far below white tin, the metal (against the real difference in Mehl et al., arXiv:2010.07168). So a metal's formation energy can be about 0.1 eV too high for each Sn atom, as our fit to measured intermetallics also finds, with a wide scatter. That changes its energy above the hull only where elemental Sn is a competing phase."], "structure": {"cell": {"a": 4.401, "c": 25.454}, "sites": [["Y", "2a", 0, 0, 0], ["Y", "2a", 0, 0, 0.3153], ["Cu", "2a", 0, 0, 0.5535], ["Cu", "4b", 0, 0.5, 0.4037], ["Sn", "2a", 0, 0, 0.4565], ["Sn", "2a", 0, 0, 0.8461], ["Sn", "4b", 0, 0.5, 0.1071], ["Sn", "4b", 0, 0.5, 0.2209]], "relaxed_in": "r²SCAN", "starting_structure": "a guess, made by putting other elements into another crystal's structure, and relaxing or resizing it with learned potentials"}, "values": {"plasma_frequency_eV": 4.19, "rms_fermi_velocity_1e5_m_per_s": 7.3, "resistivity_times_mean_free_path_1e-16_ohm_m2": 21.7, "lowest_plasma_frequency_eV": 3.07, "highest_plasma_frequency_eV": 4.65, "resistivity_times_mean_free_path_along_best_axis_1e-16_ohm_m2": 18.1, "resistivity_times_mean_free_path_along_worst_axis_1e-16_ohm_m2": 36.0}, "ground_state": {"method": "r²SCAN", "program": "dft", "energy_above_hull_meV_per_atom": 36, "magnetic_order": "none"}, "notes_on_the_results": {"notes": ["The plasma frequency is 4.65 eV in the ab plane and 3.07 along c, with a root mean square of 4.19. On their own k-mesh, these sums have 0.28 states per eV and atom at the Fermi level.", "The resistivity times λ is 18.1 × 10⁻¹⁶ Ω m² in the ab plane and 36.0 along c, with a harmonic mean of 21.7."]}, "run_times": {"this_property": ["r²SCAN single point with band energies (11 atoms, 243 k-points, bands at 40 k-points): 31 s on 4 vCPUs (AMD EPYC).", "r²SCAN single point with band energies, 6 runs (11 atoms, 243 k-points): from 15 s (bands at 108 k-points) to 46 s (bands at 320 k-points) on 16 vCPUs (AMD EPYC), summing to 3.5 min.", "BoltzTraP2, band interpolation and Boltzmann transport, 4 runs (11 atoms, 5 bands): from 6 s (40 irreducible k-points) to 9 s (572 irreducible k-points) on 4 vCPUs (AMD EPYC), summing to 30 s.", "Together these used 60 vCPU-minutes."]}}